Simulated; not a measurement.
{"formula": "Sb2S3", "space_group": "C2/m", "property": "point defect", "of": {"defect": "F on S's site", "site": ["S", "4i", 0.4263, 0, 0.6556]}, "method": {"name": "r²SCAN+rVV10 supercell at one k-point, searched from several starting structures in PBEsol, corrected for its size, and set against HSE06's band edges", "program": "VASP 6.6.1, with our DFT code for the band edges and the permittivity, and pydefect 0.10.1 for the correction"}, "notes": ["Charges from +1 to −1 were calculated, in a supercell of 50 atoms whose images lie 11.2 Å apart. There, at one mean-value k-point, away from Γ, VASP relaxed 13 defect structures with PBEsol, and then, with r²SCAN+rVV10, the best at each charge that the defect held. A relaxation stops, often at its first step in the second functional, once it is predicted to gain under 4 meV more in the first or 8 meV in the second, and that gain is counted. One that runs out of steps may have up to 50 meV left. The size correction (after Kumagai and Oba) uses a static permittivity of 9 to 70 by axis. Of three sites it is on the one that is lowest at a charge of +1, by 0.03 and 0.10 eV in PBEsol. Its other charges were started only there, and on another site its levels may differ.", "Only the nearest neighbours are listed, so longer bonds may be left out.", "The remaining notes are on the crystal's structure and ground state.", "The gap in r²SCAN+rVV10 is typically 20 to 30% too narrow, by our tests."], "caution": "The crystal's structure or ground state is in some doubt; see the notes after the results.", "values": {"host_band_gap_eV": 1.61, "stable_charges": [1, -1], "transition_levels": [{"charges": "+1/-1", "above_valence_band_eV": 1.4, "below_conduction_band_eV": 0.21}], "formation_energy_with_fermi_level_at_valence_band_top_eV": {"+1": -0.39, "-1": 2.41}, "formation_energy_with_fermi_level_in_mid_gap_eV": 0.41, "growth_for_these_energies": {"favours_the_defect": "most", "chemical_potentials_from_elements_at_0_K_eV": {"F": -3.32, "S": -0.39}, "in_equilibrium_with": ["solid SbF₃ from the Materials Project", "solid SbS (structure by analogy)"]}}, "structure": {"cell": {"a": 13.762, "b": 3.805, "c": 11.176, "beta": 80.95}, "sites": [["Sb", "4i", 0.1284, 0, 0.4894], ["Sb", "4i", 0.2847, 0, 0.8319], ["S", "4i", 0.1342, 0, 1.0729], ["S", "4i", 0.2925, 0, 0.3682], ["S", "4i", 0.4263, 0, 0.6556]], "relaxed_in": "r²SCAN+rVV10", "starting_structure": "a guess, made by putting other elements into a known structure and scaling its cell"}, "ground_state": {"method": "r²SCAN+rVV10", "program": "our DFT code", "energy_above_hull_meV_per_atom": 50, "magnetic_order": "none"}, "notes_on_the_results": {"notes": ["Aligned by the mean electrostatic potential, HSE06's valence-band top lies 0.23 eV below r²SCAN+rVV10's, and its conduction-band bottom 0.16 eV above r²SCAN+rVV10's, whose gap is 1.21 eV with the supercell's settings. These values leave out spin–orbit coupling, which narrows the ground state's gap by 0.04 eV. Unless it is said below, a deep level stays put while those edges move, so its depth changes by that edge's shift.", "The level (+1/−1) takes more than one electron at once (negative U), and there the charge 0 lies 0.20 eV higher by a hydrogen-like estimate.", "At a charge of +1, it has 3 Sb at 2.10 to 2.76 Å, where S had 3 Sb at 2.54 to 2.68 Å, and lies 0.6 Å off the site. At a charge of −1, it has 2 Sb at 2.13 to 2.59 Å, where S had 3 Sb at 2.54 to 2.68 Å (of which 1 Sb is now 3.25 Å away), and lies 1.0 Å off the site, and one Sb atom has moved 0.9 Å towards the defect's site.", "F₂ is taken as no richer than at 1000 K and 1 bar, and all else is at 0 K. With the Fermi level less than 0.39 eV above the valence-band top its energy is below zero, so it would form until it had pushed the Fermi level back.", "The remaining notes are on the crystal's structure and ground state.", "The crystal's relaxation moved far from the starting structure.", "Started from a learned potential's guess instead, DFT relaxes the crystal into another form, with space group C2/m and 26.08 Å³ per atom, which is 12 meV per atom lower.", "The crystal lies 50 meV per atom above another structure of this formula, one from the Materials Project in space group Pnma."], "on_the_method": {"known_error": "Twenty donors' levels were 0.15 eV from measured ones on average, but the seven deeper than 0.1 eV were 0.4 off and the worst 1.4; formation energies were 0.5 eV off for Schottky and Frenkel pairs, nearly all in halides, and a like calculation of neutral oxygen vacancies was 0.8 eV off."}}, "run_times": {"this_property": ["Our DFT code, r²SCAN single point, 2 runs (10 atoms): 7 s (36 k-points) and 14 s (144 k-points) on 4 vCPUs (AMD EPYC).", "Our DFT code, r²SCAN single point with band energies (10 atoms, 36 k-points, bands at 98 k-points): 6 s on 16 vCPUs (AMD EPYC).", "Our DFT code, r²SCAN single point with band energies, 2 runs (10 atoms, 36 k-points): 9 s (bands at 15 k-points) and 12 s (bands at 31 k-points) on 4 vCPUs (AMD EPYC).", "Our DFT code, HSE06 single point with band energies (10 atoms, 60 k-points, bands at 3 k-points): 2.5 min on 16 vCPUs (AMD EPYC).", "Our DFT code, r²SCAN single point with band energies (10 atoms, 96 k-points, bands at 4 k-points): 12 s on 4 vCPUs (Intel Xeon).", "Our DFT code, r²SCAN DFPT Γ-point phonons, permittivity and Born charges with their ground state (10 atoms, 96 k-points, further k-points of its own for the field's response): 47 s on 16 vCPUs (AMD EPYC).", "Our DFT code, r²SCAN DFPT Γ-point phonons with their ground state (10 atoms, 405 k-points): 82 s on 16 vCPUs (AMD EPYC).", "pydefect, finite-size charge corrections, 12 runs: 2 to 3 s each on 4 vCPUs (AMD EPYC), summing to 26 s.", "Its runs, timed or not, include those on the perfect crystal, and any on an element, but not those behind its hull of competing phases."]}}